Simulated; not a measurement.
{"formula": "K4Ac3PuTe8", "space_group": "R-3m", "property": "relaxed structure and formation energy", "method": {"name": "r²SCAN+rVV10", "program": "dft", "known_error": "On compounds of Pa to Cm in our tests, with or without rVV10, it missed over 50 measured formation enthalpies by 0.07 to 0.08 eV per atom and 147 volumes by 2.2% on average."}, "notes": ["A learned potential took the relaxation's first steps, and DFT finished it. No distortion of lower symmetry was looked for, except any that an order of spins or orbitals brings, so the crystal may be unstable against one.", "The values with spin–orbit coupling rest on a further run, with no atom moved and the spins started along c. All the others leave it out. With Pa to Cm we haven't tested the coupling's effect on the formation energy against measurement, and it can differ much between functionals and between programs.", "The hull is built from a list of measured and predicted phases of these elements, in the same method. Most of those were relaxed by a learned potential and then loosely by DFT, which in a few left the potential's cell as it was.", "In our tests the cohesive energies of Th to Cm missed by up to 1 eV per atom.", "The density takes Pu's mass number as 244.", "A label such as K1 counts that element's sites, in the structure's order.", "The formation energy is relative to bcc K, fcc Ac, distorted δ-Pu (not its usual form, antiferromagnetic in r²SCAN+rVV10, unlike the real metal) and trigonal Te.", "Our list of phases has no other structure of this formula, so none was compared.", "A partly filled 5f shell has several states in r²SCAN, and a calculation can end in one that is up to 0.1 eV per atom above the lowest, with another gap and another ranking of the magnetic orders.", "The moments on plutonium are the spins alone, without the orbital moment, which opposes the spin and is usually as large or larger. The real moments on plutonium, and their order, may be quite different, or they may vanish. With five 5f electrons plutonium's real moment is about 1 μB at most, and with six it is zero, so a larger spin here doesn't mean a larger real moment.", "Actinium and plutonium have no stable isotopes, so this crystal is radioactive.", "With moments on an open 5f shell, the gap in r²SCAN+rVV10 was typically one to two thirds of HSE06's in our tests, both without spin–orbit coupling, which may narrow them.", "r²SCAN+rVV10 can choose the wrong magnetic order, or give one to a crystal that really has none."], "caution": "Some of these results are doubtful; see the notes after them.", "structure": {"cell": {"a": 9.529, "c": 24.261}, "sites": [["K", "3a", 0, 0, 0], ["K", "9e", 0.5, 0, 0], ["Ac", "9d", 0.5, 0, 0.5], ["Pu", "3b", 0, 0, 0.5], ["Te", "6c", 0, 0, 0.2434], ["Te", "18h", 0.1608, 0.8392, 0.5741]], "relaxed_in": "r²SCAN+rVV10", "before_relaxation": {"source": "a calculated one from the Alexandria database", "space_group": "R-3m", "cell": {"a": 9.592, "c": 24.715}, "sites": [["K", "3a", 0, 0, 0], ["K", "9e", 0.5, 0, 0], ["Ac", "9d", 0.5, 0, 0.5], ["Pu", "3b", 0, 0, 0.5], ["Te", "6c", 0, 0, 0.2419], ["Te", "18h", 0.1606, 0.8394, 0.5723]]}}, "values": {"formation_energy_eV_per_atom": -1.678, "energy_above_hull_meV_per_atom": 6, "cohesive_energy_eV_per_atom": 4.11, "band_gap_eV": 0.88, "density_g_per_cm3": 5.49, "volume_Å3_per_atom": 39.75, "magnetic_order": "ferromagnetic", "kind_of_order_is_decided_in_this_method": false, "net_moment_μB_per_formula_unit": 5.0, "formation_energy_with_spin_orbit_eV_per_atom": -1.666, "band_gap_with_spin_orbit_eV": 0.8, "dimensions_of_bonding": 3, "is_polar": false, "nearest_neighbours_Å": {"Pu–Te": 3.21, "Ac–Te": 3.32, "K–Te": 3.51}, "neighbours": {"K1": "6 Te at 3.63 Å [KTe₆ octahedron, angles 86 to 94°]", "K2": "6 Te at 3.51 Å [KTe₆ octahedron, angles 82 to 98°]", "Ac": "6 Te (2 at 3.32 and 4 at 3.33 Å) [AcTe₆ octahedron, angles 84 to 96°]", "Pu": "6 Te at 3.21 Å [PuTe₆ octahedron]", "Te1": "3 Ac at 3.32 Å and 3 K at 3.51 Å", "Te2": "1 Pu at 3.21 Å, 2 Ac at 3.33 Å and 3 K (2 at 3.51 and 1 at 3.63 Å)"}, "lowest_mixture_of_other_formulas": [{"formula": "KAcTe2", "space_group": "R-3m", "share_of_atoms": 0.75, "formation_energy_eV_per_atom": -1.76, "structure_is_by_analogy": true}, {"formula": "KPuTe2", "space_group": "R-3m", "share_of_atoms": 0.25, "formation_energy_eV_per_atom": -1.457, "structure_is_from": "Alexandria"}], "energy_above_that_mixture_meV_per_atom": 6}, "notes_on_the_results": {"notes": ["Through its 6 Te, Ac shares edges with 4 Ac and 2 Pu. Through its 6 Te, Pu shares edges with 6 Ac. That count leaves out K.", "The magnetic order is undecided, since the lowest states are too close to rank with confidence. The spins lie 9.5 Å or more apart and hardly couple, so they would be paramagnetic at all but the lowest temperatures.", "Whether the band gap is direct is left open, since the calculated cell is nearly 4 copies of a smaller one, whose bands it folds together."]}, "run_times": {"relaxation_and_ground_state": ["The learned potential PET-OMat, first guess at the structure, which DFT may not use (16 atoms): 7 s on 4 vCPUs (AMD EPYC).", "r²SCAN+rVV10 single point, 2 runs (16 atoms, spin-polarised): 1.8 min (25 k-points, light settings) and 3.1 min (16 k-points) on 4 vCPUs (Intel Xeon).", "r²SCAN+rVV10 single point, 15 runs (spin-polarised): from 34 s (32 atoms, 15 k-points, light settings) to 8.0 min (32 atoms, 32 k-points) on 16 vCPUs, summing to 36 min.", "r²SCAN+rVV10 relaxation, 6 runs (spin-polarised): from 5.2 min (16 atoms, 3×3×3 k-mesh, 8 steps) to 15 min (32 atoms, 36 k-points, 2 steps) on 16 vCPUs, summing to 48 min.", "r²SCAN+rVV10 single point with band energies, 3 runs (16 atoms, spin-polarised): from 80 s (72 k-points, bands at 12 k-points) to 4.5 min (72 k-points, bands at 77 k-points) on 16 vCPUs, summing to 8.2 min.", "r²SCAN+rVV10+SOC single point with band energies (16 atoms, 3×3×3 k-mesh, bands at 14 k-points): 29 min on 16 vCPUs (Intel Xeon).", "Together these used 33 vCPU-hours."]}}